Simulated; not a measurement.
{"formula": "Li2FeCr(PO4)2", "space_group": "P2_1/m", "property": "electric field gradients and quadrupole couplings", "method": {"name": "r²SCAN+U (U = 2.5 eV on Fe and 1 eV on Cr)", "program": "dft", "known_error": "In our tests on 74 crystals, none a known magnet or with a U, 83 quadrupole couplings lay typically 10% from the measured ones, but small ones can be far off, and in four salts with nearly degenerate d orbitals Fe's Mössbauer splittings were mostly 1.6 to 3 times too large."}, "notes": ["The gradients are for atoms at rest. Vzz is the tensor's principal value of largest size. A coupling is the size of eQVzz/h, for the isotope's tabulated quadrupole moment Q (Stone, IAEA, INDC(NDS)-0833, 2021). A site's number counts its element's sites in the structure's order.", "The gradients are those of the magnetic state, whose order, uneven filling of the orbitals or slight distortion can give a site a gradient or an asymmetry that the structure's symmetry forbids. Where it makes a site's atoms differ, the largest is given. An NQR line leaves out the hyperfine field of that order, which would split it.", "The remaining notes are on the crystal's structure and ground state.", "In our tests on oxides, the gap in r²SCAN with a U missed measured ones by 0.5 eV on average, and was about as often too wide as too narrow.", "r²SCAN+U can choose the wrong magnetic order, or give one to a crystal that really has none."], "caution": "Some of these results are doubtful; see the notes after them.", "values": {"sites": {"Li1": {"Vzz_1e21_V_per_m2": -0.153, "asymmetry": 0.56, "Vzz_axis": "at 14° to its shortest bond (to O)", "isotope": "7Li", "quadrupole_coupling_size_MHz": 0.148, "highest_NQR_line_MHz": 0.078}, "Li2": {"Vzz_1e21_V_per_m2": 0.172, "asymmetry": 0.26, "Vzz_axis": "towards a neighbouring O", "isotope": "7Li", "quadrupole_coupling_size_MHz": 0.166, "highest_NQR_line_MHz": 0.084}, "Fe": {"Vzz_1e21_V_per_m2": 17.8, "asymmetry": 0.4}, "Cr": {"Vzz_1e21_V_per_m2": -8.26, "asymmetry": 0.28, "isotope": "53Cr", "quadrupole_coupling_size_MHz": 30.0, "highest_NQR_line_MHz": 15.2}, "P1": {"Vzz_1e21_V_per_m2": -2.17, "asymmetry": 0.58}, "P2": {"Vzz_1e21_V_per_m2": -2.79, "asymmetry": 0.97}, "O1": {"Vzz_1e21_V_per_m2": 8.16, "asymmetry": 0.02, "isotope": "17O", "quadrupole_coupling_size_MHz": 5.05, "highest_NQR_line_MHz": 1.52}, "O2": {"Vzz_1e21_V_per_m2": 8.43, "asymmetry": 0.3, "isotope": "17O", "quadrupole_coupling_size_MHz": 5.22, "highest_NQR_line_MHz": 1.54}, "O3": {"Vzz_1e21_V_per_m2": 8.49, "asymmetry": 0.18, "isotope": "17O", "quadrupole_coupling_size_MHz": 5.26, "highest_NQR_line_MHz": 1.57}, "O4": {"Vzz_1e21_V_per_m2": 8.68, "asymmetry": 0.12, "isotope": "17O", "quadrupole_coupling_size_MHz": 5.37, "highest_NQR_line_MHz": 1.61}, "O5": {"Vzz_1e21_V_per_m2": 7.87, "asymmetry": 0.54, "isotope": "17O", "quadrupole_coupling_size_MHz": 4.87, "highest_NQR_line_MHz": 1.39}, "O6": {"Vzz_1e21_V_per_m2": 8.27, "asymmetry": 0.54, "isotope": "17O", "quadrupole_coupling_size_MHz": 5.12, "highest_NQR_line_MHz": 1.46}}}, "structure": {"cell": {"a": 4.71, "b": 5.876, "c": 10.687, "beta": 91.84}, "sites": [["Li", "2a", 0, 0, 0], ["Li", "2d", 0.5, 0, 0.5], ["Fe", "2e", 0.014, 0.25, 0.7204], ["Cr", "2e", 0.5161, 0.25, 0.2255], ["P", "2e", 0.5844, 0.25, 0.9005], ["P", "2e", 0.9232, 0.25, 0.4132], ["O", "2e", 0.2429, 0.25, 0.4194], ["O", "2e", 0.2602, 0.25, 0.8974], ["O", "2e", 0.7188, 0.25, 0.0329], ["O", "2e", 0.7878, 0.25, 0.5422], ["O", "4f", 0.2106, 0.5452, 0.6626], ["O", "4f", 0.2887, 0.54, 0.1688]], "relaxed_in": "r²SCAN+U (U = 2.5 eV on Fe and 1 eV on Cr)", "starting_structure": "a calculated one from the Materials Project"}, "ground_state": {"method": "r²SCAN+U", "program": "dft", "energy_above_hull_meV_per_atom": 43, "magnetic_order": "antiferromagnetic"}, "notes_on_the_results": {"notes": ["Where the asymmetry is near 1, Vzz's sign and axis say little.", "The remaining notes are on the crystal's structure and ground state.", "The lowest calculated mixture of competing phases rests on the fitted energy of Fe, with which that metal's compounds are usually off by 0.1 eV for each of its atoms, and seldom by over 0.3. Alloys and other metal-rich compounds of Fe are left out in r²SCAN+U, and one of them might lower the mixture.", "The electrons with a U may settle in several states, and this is the lowest that a search found in this cell."]}, "run_times": {"this_property": ["r²SCAN+U single point with electric field gradients (28 atoms, 140 k-points, spin-polarised): 83 s on 16 vCPUs (Intel Xeon)."]}}